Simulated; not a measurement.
{"formula": "NiTiO3", "space_group": "P1", "property": "relaxed structure and formation energy", "method": {"name": "r²SCAN+U (U = 2.4 eV on Ni and 1.4 eV on Ti)", "program": "dft", "known_error": "On oxides and halides with a U in our tests, it missed measured formation enthalpies by 0.03 eV per atom and volumes by 1% on average. Its competing phases and elements may have used any of our builds. Put on one zero, their energies agreed within 0.13 meV per atom in nine of ten, but about one magnetic run in fifty ended in another state."}, "notes": ["A learned potential took the relaxation's first steps, and DFT finished it. No distortion of lower symmetry was looked for, except any that an order of spins or orbitals brings, so the crystal may be unstable against one.", "The hull is built from a list of measured and predicted phases of these elements, in the same method. Most of those were relaxed by a learned potential and then loosely by DFT, which in a few left the potential's cell as it was.", "The energies of the metals with a U, and of O₂, F₂ and Cl₂, each have a shift that is fitted to measured formation enthalpies.", "A label such as Ni1 counts that element's sites, in the structure's order.", "The formation energy is relative to Ni's fitted energy, Ti's fitted energy and O₂'s fitted energy.", "In our tests on oxides of divalent Mn or Ni, the gap in r²SCAN with a U was mostly too narrow, by up to 1.8 eV.", "r²SCAN+U can choose the wrong magnetic order, or give one to a crystal that really has none."], "caution": "Some of these results are doubtful; see the notes after them.", "values": {"formation_energy_eV_per_atom": -2.465, "energy_above_hull_meV_per_atom": 17, "band_gap_eV": 2.01, "gap_is_direct": false, "least_direct_gap_eV": 2.04, "density_g_per_cm3": 5.06, "volume_Å3_per_atom": 10.15, "magnetic_order": "ferrimagnetic", "kind_of_order_is_decided_in_this_method": false, "net_moment_μB_per_formula_unit": 0.0, "dimensions_of_bonding": 3, "is_polar": true, "nearest_neighbours_Å": {"Ti–O": 1.76, "Ni–O": 1.97}, "neighbours": {"Ni1, Ni2, Ni3, Ni4, Ni5, Ni6, Ni8, Ni9 and Ni10": "6 O at 1.97 to 2.19 Å [NiO₆ octahedron, uneven bonds, angles 78 to 105°]", "Ni7": "6 O at 1.97 to 2.28 Å [NiO₆ octahedron, uneven bonds, angles 79 to 104°]", "Ti1, Ti2, Ti4, Ti5, Ti6, Ti7, Ti8, Ti9 and Ti10": "6 O at 1.76 to 2.26 Å [TiO₆ octahedron, uneven bonds, angles 74 to 106°]", "Ti3": "6 O (3 at 1.85 to 1.86 and 3 at 2.10 to 2.15 Å) [TiO₆ octahedron, uneven bonds, angles 78 to 104°]", "O1, O2, O3, O7, O10, O14, O15, O19, O20, O21 and O24": "2 Ti at 1.88 to 2.09 Å and 2 Ni at 2.00 to 2.12 Å", "O4, O5, O6, O9, O12, O16, O17, O18, O22, O23, O28 and O30": "2 Ti (1 at 1.84 to 1.87 and 1 at 2.09 to 2.15 Å) and 2 Ni at 2.01 to 2.15 Å", "O8": "3 Ti (1 at 1.86, 1 at 2.17 and 1 at 2.26 Å) and 1 Ni at 2.02 Å", "O11 and O25": "3 Ti at 1.96 to 2.15 Å and 1 Ni at 2.13 to 2.16 Å", "O13 and O29": "1 Ti at 1.76 to 1.86 Å and 3 Ni at 2.02 to 2.14 Å", "O26": "3 Ni (2 at 1.97 and 1 at 2.04 Å) and 1 Ti at 1.99 Å", "O27": "2 Ti at 1.84 and 1.95 Å (131° apart) and 2 Ni at 2.19 and 2.28 Å"}, "shortest_distances_of_other_pairs_Å": {"Ni–Ti": 2.79, "Ni–Ni": 2.82, "Ti–Ti": 2.83}, "lowest_mixture_of_other_formulas": [{"formula": "Ni2TiO4", "space_group": "Fd-3m", "share_of_atoms": 0.7, "formation_energy_eV_per_atom": -2.122, "structure_is_from": "Alexandria"}, {"formula": "TiO2", "space_group": "I4_1/amd", "share_of_atoms": 0.3, "formation_energy_eV_per_atom": -3.301, "structure_is_from": "the Materials Project"}], "energy_above_that_mixture_meV_per_atom": 11}, "measured": ["Measured on NiTiO3 (R-3): density 5.097 g/cm³.", "Measured on NiTiO3 (hexagonal, R-3): density 5 g/cm³ (298 K).", "Measured on NiTiO3 (R-3): formation enthalpy -1202.4 kJ/mol (298 K).", "Measured on NiTiO3 (R-3): formation enthalpy -1202 kJ/mol, or -2.492 eV/atom (298 K, Kubaschewski's thermochemical tables).", "Measured on NiTiO3 (trigonal): formation enthalpy -1202.1 kJ/mol (298 K).", "Measured on TiNiO3 (R-3): saturation moment per atom 0.446 μB (in a saturating field, 1.5 K, pulsed-field magnetisation).", "Measured on TiNiO3 (R-3): volume 10.11 Å³/atom (diffraction).", "Measured on TiNiO3 (R-3): volume 10.08 Å³/atom (diffraction)."], "structure": {"cell": {"a": 5.04, "b": 5.444, "c": 20.919, "alpha": 85.65, "beta": 89.91, "gamma": 62.5}, "sites": [["Ni", "1a", 0, 0, 0], ["Ni", "1a", 0.0188, 0.9623, 0.8604], ["Ni", "1a", 0.191, 0.6106, 0.5968], ["Ni", "1a", 0.2122, 0.5661, 0.4592], ["Ni", "1a", 0.3965, 0.2034, 0.1997], ["Ni", "1a", 0.4146, 0.1657, 0.0593], ["Ni", "1a", 0.6234, 0.7645, 0.6554], ["Ni", "1a", 0.7966, 0.4018, 0.4004], ["Ni", "1a", 0.8147, 0.3651, 0.2598], ["Ni", "1a", 0.9055, 0.1942, 0.6983], ["Ti", "1a", 0.1027, 0.7888, 0.3014], ["Ti", "1a", 0.1075, 0.782, 0.1593], ["Ti", "1a", 0.3105, 0.38, 0.9002], ["Ti", "1a", 0.3345, 0.3662, 0.7528], ["Ti", "1a", 0.4986, 0.9929, 0.5004], ["Ti", "1a", 0.5057, 0.9813, 0.3589], ["Ti", "1a", 0.6115, 0.7944, 0.7957], ["Ti", "1a", 0.7061, 0.5767, 0.9606], ["Ti", "1a", 0.7044, 0.5901, 0.1019], ["Ti", "1a", 0.9024, 0.1807, 0.5617], ["O", "1a", 0.0526, 0.2762, 0.4831], ["O", "1a", 0.0773, 0.5593, 0.2399], ["O", "1a", 0.0935, 0.1343, 0.3386], ["O", "1a", 0.1156, 0.4339, 0.1178], ["O", "1a", 0.1325, 0.0155, 0.2156], ["O", "1a", 0.1594, 0.2913, 0.9748], ["O", "1a", 0.2546, 0.877, 0.0827], ["O", "1a", 0.2883, 0.142, 0.844], ["O", "1a", 0.297, 0.7292, 0.9398], ["O", "1a", 0.3484, 0.02, 0.724], ["O", "1a", 0.3572, 0.6098, 0.8167], ["O", "1a", 0.3607, 0.8898, 0.5748], ["O", "1a", 0.4428, 0.4907, 0.6824], ["O", "1a", 0.4758, 0.7599, 0.4396], ["O", "1a", 0.4937, 0.338, 0.5383], ["O", "1a", 0.5137, 0.634, 0.3177], ["O", "1a", 0.5298, 0.2162, 0.4151], ["O", "1a", 0.5599, 0.4902, 0.1751], ["O", "1a", 0.653, 0.0771, 0.2822], ["O", "1a", 0.679, 0.3587, 0.0404], ["O", "1a", 0.6953, 0.9346, 0.1385], ["O", "1a", 0.7175, 0.2273, 0.9194], ["O", "1a", 0.7329, 0.8137, 0.0156], ["O", "1a", 0.7525, 0.0766, 0.7812], ["O", "1a", 0.8485, 0.6719, 0.8801], ["O", "1a", 0.8745, 0.9502, 0.637], ["O", "1a", 0.898, 0.5393, 0.7472], ["O", "1a", 0.9112, 0.8371, 0.5161], ["O", "1a", 0.9395, 0.4163, 0.6167], ["O", "1a", 0.958, 0.6897, 0.3746]], "relaxed_in": "r²SCAN+U (U = 2.4 eV on Ni and 1.4 eV on Ti)", "before_relaxation": {"source": "a calculated one from the Materials Project", "space_group": "P1", "cell": {"a": 5.063, "b": 5.489, "c": 21.01, "alpha": 85.7, "beta": 89.87, "gamma": 62.64}, "sites": [["Ni", "1a", 0, 0, 0], ["Ni", "1a", 0.0119, 0.9706, 0.8595], ["Ni", "1a", 0.1885, 0.6124, 0.5961], ["Ni", "1a", 0.2168, 0.5594, 0.4595], ["Ni", "1a", 0.3999, 0.1978, 0.2001], ["Ni", "1a", 0.4175, 0.1604, 0.0595], ["Ni", "1a", 0.6189, 0.7738, 0.6548], ["Ni", "1a", 0.8012, 0.3963, 0.4007], ["Ni", "1a", 0.819, 0.3587, 0.2602], ["Ni", "1a", 0.8942, 0.2054, 0.6973], ["Ti", "1a", 0.1084, 0.7803, 0.3018], ["Ti", "1a", 0.1087, 0.7787, 0.1593], ["Ti", "1a", 0.3061, 0.3873, 0.9003], ["Ti", "1a", 0.3145, 0.3923, 0.753], ["Ti", "1a", 0.503, 0.9855, 0.5004], ["Ti", "1a", 0.509, 0.9775, 0.359], ["Ti", "1a", 0.5956, 0.8218, 0.7937], ["Ti", "1a", 0.7047, 0.5814, 0.9594], ["Ti", "1a", 0.708, 0.5815, 0.1021], ["Ti", "1a", 0.902, 0.1825, 0.5613], ["O", "1a", 0.0563, 0.2703, 0.4831], ["O", "1a", 0.0814, 0.554, 0.2403], ["O", "1a", 0.0993, 0.1278, 0.3388], ["O", "1a", 0.1171, 0.4277, 0.118], ["O", "1a", 0.1358, 0.0097, 0.2154], ["O", "1a", 0.1605, 0.2911, 0.9738], ["O", "1a", 0.2566, 0.8716, 0.0829], ["O", "1a", 0.2757, 0.1575, 0.8428], ["O", "1a", 0.296, 0.7325, 0.9393], ["O", "1a", 0.3343, 0.0384, 0.7232], ["O", "1a", 0.3448, 0.6272, 0.8149], ["O", "1a", 0.3605, 0.8892, 0.5747], ["O", "1a", 0.4334, 0.5004, 0.682], ["O", "1a", 0.4809, 0.7542, 0.4401], ["O", "1a", 0.4959, 0.3345, 0.5385], ["O", "1a", 0.5171, 0.6274, 0.318], ["O", "1a", 0.5346, 0.2099, 0.4152], ["O", "1a", 0.5642, 0.4832, 0.1752], ["O", "1a", 0.6568, 0.0709, 0.2828], ["O", "1a", 0.6814, 0.3557, 0.0403], ["O", "1a", 0.699, 0.9285, 0.1388], ["O", "1a", 0.7119, 0.2324, 0.9187], ["O", "1a", 0.7347, 0.8114, 0.0154], ["O", "1a", 0.7392, 0.0944, 0.7806], ["O", "1a", 0.8393, 0.6824, 0.8799], ["O", "1a", 0.8737, 0.9546, 0.6363], ["O", "1a", 0.8832, 0.5625, 0.7455], ["O", "1a", 0.9128, 0.8319, 0.5158], ["O", "1a", 0.9331, 0.4214, 0.6156], ["O", "1a", 0.9639, 0.6828, 0.3748]]}}, "notes_on_the_results": {"notes": ["Through its 6 O, each Ni shares faces with 0 to 1 Ni and 0 to 1 Ti, edges with 0 to 3 Ni and 0 to 3 Ti, and corners with 0 to 6 Ni (Ni–O–Ni 112 to 132°) and 3 to 9 Ti. Through its 6 O, each Ti shares faces with 0 to 1 Ni and 0 to 1 Ti, edges with 0 to 3 Ni and 0 to 3 Ti, and corners with 3 to 9 Ni and 0 to 6 Ti (Ti–O–Ti 117 to 135°).", "The crystal lies 17 meV per atom above another structure of this formula, a measured one (COD 9007389) in space group R-3. That structure has a formation energy of −2.482 eV per atom and 10.1 Å³ per atom, and is listed with 10 atoms in its primitive cell. On its own mesh of k-points, that structure's gap is 3.0 eV in r²SCAN+U (a full calculation may find another magnetic order, and a gap that differs by about 1 eV).", "The TiO₂ in the mixture lies 8 meV per atom below its usual form, which is in space group P4_2/mnm (COD 9001681).", "The magnetic order is undecided, since the lowest states are too close to rank with confidence. Its opposed Ni moments are equal, as in an antiferromagnet, and it counts as ferrimagnetic only because no symmetry relates their sites.", "Occupations of the d shells' natural orbitals, out of 1 for each spin, with U = 2.4 eV on Ni and 1.4 eV on Ti: Ni1, majority 1.00 × 3, 0.99 × 2 and minority 1.00, 0.99 × 2, 0.14 × 2; Ni2, majority 1.00 × 2, 0.99 × 3 and minority 0.99 × 3, 0.15, 0.14; Ni3, majority 1.00 × 3, 0.99 × 2 and minority 0.99 × 3, 0.16, 0.13; Ni4, majority 1.00 × 3, 0.99 × 2 and minority 0.99 × 3, 0.14 × 2. Other sites are left out.", "The band gap runs from the top of the valence bands at a point near k = (0.21, 0.22, 0) in the spin of the negative moments to the bottom of the conduction bands at the zone-boundary point k = (0.5, 0.5, 0) in the other. The least direct gap within one spin lies at a point near k = (0.38, 0.4, 0.17). Here k is in the reciprocal axes of the conventional cell."]}, "run_times": {"relaxation_and_ground_state": ["The learned potential PET-OMat, first guess at the structure, which DFT may not use (50 atoms): 14 s on 4 vCPUs (Intel Xeon).", "r²SCAN+U single point, 65 runs: from 25 s (50 atoms, 30 k-points, light settings) to 7.7 min (100 atoms, 25 k-points, spin-polarised, light settings) on 16 vCPUs, summing to 1.7 h.", "r²SCAN+U relaxation (50 atoms, 30 k-points, spin-polarised, 7 steps): 1.8 min on 16 vCPUs (AMD EPYC).", "r²SCAN+U single point with band energies, 2 runs (50 atoms, 112 k-points, spin-polarised): 4.0 min (bands at 85 k-points) and 4.5 min (bands at 46 k-points) on 16 vCPUs (AMD EPYC).", "Together these used 29 vCPU-hours."]}}